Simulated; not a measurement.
{"formula": "Ba2TeSe4", "space_group": "P2_1/m", "property": "band gap under pressure", "method": {"name": "r²SCAN+rVV10, from cells of slightly less and more volume with the shape and atoms relaxed, at 0 K", "program": "dft", "known_error": "In our tests of r²SCAN on nine mostly stiff crystals without moments, the gap's dE/d ln V was on average 1.0 eV from the measured one and its dE/dP 7 meV per GPa, though a soft crystal's error per GPa can be many times that."}, "notes": ["The slopes leave out spin–orbit coupling, which can change them.", "The remaining notes are on the crystal's structure and ground state.", "Without spin–orbit coupling, a narrow gap in r²SCAN+rVV10 of a compound of Sb, Te, Hg or Tl can be too wide as well as too narrow."], "caution": "Some of these results are doubtful; see the notes after them.", "values": {"gap_slope_with_pressure_meV_per_GPa": -9.8, "gap_slope_with_log_volume_eV": 0.32, "least_direct_gap_slope_with_log_volume_eV": 0.32, "hydrostatic_bulk_modulus_GPa": 32.3}, "structure": {"cell": {"a": 7.356, "b": 6.935, "c": 9.212, "beta": 108.15}, "sites": [["Ba", "2e", 0.0966, 0.25, 0.4106], ["Ba", "2e", 0.7199, 0.25, 0.9411], ["Te", "2e", 0.5362, 0.25, 0.3451], ["Se", "2e", 0.198, 0.25, 0.082], ["Se", "2e", 0.8143, 0.25, 0.6204], ["Se", "4f", 0.3066, 0.0175, 0.755]], "relaxed_in": "r²SCAN+rVV10", "starting_structure": "a calculated one from the Alexandria database"}, "ground_state": {"method": "r²SCAN+rVV10", "program": "dft", "energy_above_hull_meV_per_atom": 61, "band_gap_eV": 1.16, "band_gap_with_spin_orbit_eV": 1.11, "magnetic_order": "none"}, "notes_on_the_results": {"notes": ["With 2% less and more volume (steps of 0.02 in ln V), and the shape and atoms relaxed, the pressure changes by +0.68 and −0.61 GPa, which is a bulk modulus of 32.3 GPa. Each 1% of volume changes a by 0.34%, b by 0.29% and c by 0.38%, and the angles too.", "The r²SCAN+rVV10 gap changes by −4 meV when squeezed and by +9 meV when stretched, so dE/d ln V is 0.32 eV and dE/dP is −9.8 meV per GPa. The two sides differ, so that slope is rough.", "The gap stays direct, so the least direct gap has nearly the same slope.", "Its elastic constants didn't settle whether the structure is mechanically stable, and these results are for it with its symmetry kept.", "A slope of under 1 eV in the volume is within the method's error, so even its sign is unsure."]}, "run_times": {"this_property": ["r²SCAN+rVV10 relaxation in a fixed cell, 9 runs (14 atoms, 90 k-points): from 13 s to 59 s (both of those: 4 steps) on 16 vCPUs, summing to 4.5 min.", "r²SCAN+rVV10 single point with band energies, 3 runs (14 atoms, 24 k-points, bands at 38 k-points): 7 to 12 s each on 16 vCPUs, summing to 28 s.", "Together these used 80 vCPU-minutes."]}}